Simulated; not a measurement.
{"formula": "MnP2S8", "space_group": "P-1", "property": "band gap", "method": {"name": "HSE06, without phonons or spin–orbit coupling", "program": "dft", "known_error": "In our tests on 44 magnetic insulators of 3d metals, HSE06 missed the measured gap, mostly an edge of absorption, by 0.7 eV on average, and was usually too wide."}, "notes": ["Whether the gap is direct is judged in the zone of the magnetic cell, which is twice as large as the crystal's primitive cell and folds its bands.", "The remaining notes are on the crystal's structure and ground state.", "r²SCAN+rVV10 can choose the wrong magnetic order, or give one to a crystal that really has none."], "structure": {"cell": {"a": 5.628, "b": 6.019, "c": 7.242, "alpha": 96.81, "beta": 91.58, "gamma": 95.76}, "sites": [["Mn", "1a", 0, 0, 0], ["P", "2i", 0.4368, 0.1882, 0.2319], ["S", "2i", 0.2035, 0.7962, 0.7539], ["S", "2i", 0.2331, 0.8913, 0.2405], ["S", "2i", 0.2807, 0.3138, 0.0144], ["S", "2i", 0.3652, 0.3627, 0.4913]], "relaxed_in": "r²SCAN+rVV10", "starting_structure": "a calculated one from the Alexandria database"}, "values": {"band_gap_eV": 1.11, "gap_type": "indirect", "least_direct_gap_eV": 1.15}, "ground_state": {"method": "r²SCAN+rVV10", "program": "dft", "energy_above_hull_meV_per_atom": 61, "band_gap_eV": 0.69, "magnetic_order": "antiferromagnetic"}, "notes_on_the_results": {"notes": ["The remaining notes are on the crystal's structure and ground state.", "The crystal's relaxation began in space group C2/m with 11 atoms in the primitive cell, and didn't keep that symmetry."]}, "run_times": {"this_property": ["HSE06 single point with band energies (22 atoms, 18 k-points, bands at 9 k-points, spin-polarised): 81 s on 16 vCPUs (Intel Xeon).", "PBEsol+U single point (22 atoms, 6 k-points, spin-polarised): 12 s on 4 vCPUs (Intel Xeon).", "PBEsol+U single point, 5 runs (22 atoms, 6 k-points, spin-polarised): 7 to 50 s each on 16 vCPUs (Intel Xeon), summing to 96 s.", "PBEsol+U search for the lowest filling of the orbitals (22 atoms, 6 k-points, spin-polarised, light settings): 21 s on 4 vCPUs (Intel Xeon).", "HSE06 single point with band energies (22 atoms, 18 k-points, bands at 9 k-points, spin-polarised): 13 min on 16 vCPUs (Intel Xeon).", "Together these used 4.2 vCPU-hours."]}}